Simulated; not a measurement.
{"formula": "RbMnAs", "space_group": "P4/nmm", "property": "magnetic ground state among collinear orders", "method": {"name": "r²SCAN+rVV10", "program": "dft", "known_error": "On insulators without a U in our tests, it told rightly whether a magnet has a net moment or is an antiferromagnet in 124 of 135, missed measured ordered moments by 0.4 μB on average, and gave an order to 9 of 22 that really have none. Its competing phases and elements may have used one too. Put on one zero, their energies agreed within 0.13 meV per atom in nine of ten, but about one magnetic run in fifty ended in another state."}, "notes": ["The moments are spins alone, and a site's is that within a sphere whose radius is about 0.4 of its atom's shortest bond.", "Without a U, the gap in r²SCAN+rVV10 of a compound with moments on an open d shell can be several times too narrow."], "caution": "Some of these results are doubtful; see the notes after them.", "values": {"magnetic_order": "antiferromagnetic", "kind_of_order_is_decided_in_this_method": true, "net_moment_μB_per_formula_unit": 0.0, "site_moments_μB": {"Mn": [4.09, -4.09]}, "list_of_orders": [{"order": "the ground state's order (spins opposed in all of the Mn–Mn pairs at 3.10 Å, none at 4.38 Å and all at 8.14 Å)", "energy_meV_per_magnetic_atom": -397}, {"order": "spins opposed in all of the Mn–Mn pairs at 3.10 Å, none at 4.38 Å and none at 8.14 Å", "energy_meV_per_magnetic_atom": -396}, {"order": "spins opposed in half of the Mn–Mn pairs at 3.10 Å, all at 4.38 Å and all at 8.14 Å", "energy_meV_per_magnetic_atom": -295}, {"order": "spins opposed in half of the Mn–Mn pairs at 3.10 Å, half at 4.38 Å and all at 8.14 Å", "energy_meV_per_magnetic_atom": -249}, {"order": "parallel spins", "energy_meV_per_magnetic_atom": 0}]}, "structure": {"origin_choice": 2, "cell": {"a": 4.381, "c": 8.14}, "sites": [["Rb", "2c", 0.25, 0.25, 0.3555], ["Mn", "2a", 0.75, 0.25, 0], ["As", "2c", 0.25, 0.25, 0.8271]], "relaxed_in": "r²SCAN+rVV10", "starting_structure": "a measured one from the Crystallography Open Database"}, "measured": ["The measured magnetic order is antiferromagnetic, with a magnetic cell doubled along c, by neutron diffraction (Schucht et al., Zeitschrift für anorganische und allgemeine Chemie, 1999).", "The measured ordered moment of its Mn atoms is 4.05 μB, at 10.6 K, by neutron diffraction (quoted by Beleanu et al., arXiv:1307.6404, 2013).", "A real order can be non-collinear, or repeat over a longer distance than any of the few arrangements that are calculated.", "An ordered moment that is measured by neutrons includes the orbital part, and in an antiferromagnet is lowered by zero-point fluctuations of the spins, while a calculated one is the spin within a sphere."], "ground_state": {"method": "r²SCAN+rVV10", "program": "dft", "energy_above_hull_meV_per_atom": 0}, "notes_on_the_results": {"notes": ["By their coarse meshes of k-points, the list's energies can be several meV off.", "Spins are opposed in all of the Mn–Mn pairs at 3.10 Å and in none at 4.38 Å.", "This is the lowest state found from 14 collinear starts. The list's distances and energies, per Mn, are from rougher runs with fewer k-points, on one structure close to the final one. With the two compared states relaxed and with the full k-points, this state lies 354 meV per Mn below parallel spins. The list leaves out further states, from −2.3 up. In the list, the state at 0 is a metal."]}}